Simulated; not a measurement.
{"formula": "K2TlLaF8", "space_group": "P2/m", "property": "refractive index and optical absorption", "method": {"name": "r²SCAN by independent particles, moved to HSE06's gap, without excitons, local fields, phonons or spin–orbit coupling", "program": "dft", "known_error": "In our tests on 54 crystals with direct gaps over 1.2 eV, it missed the refractive index measured below the gap by 3% on average, while Abbe numbers were about a quarter too high, and absorption near the edge was often only half the measured."}, "notes": ["If p, d or f levels of Tl form a band edge, spin–orbit coupling mixes them, which can brighten a weak or forbidden transition, though not one that parity forbids, and can shrink the spread between polarisations. r²SCAN misplaces the f levels of La, so the transitions from or to them are unreliable.", "The onsets rest on HSE06's gap, which is too narrow in such halides, and leave out excitons, which lower a real edge and so take back part of that error. In our tests on five, that gap lay from 1.5 eV under the measured edge of absorption to 0.3 above it.", "The remaining notes are on the crystal's structure and ground state.", "The gap of a halide in r²SCAN is typically 25 to 35% too narrow, by our tests."], "values": {"refractive_index_at_long_wavelengths": 1.54, "electronic_permittivity": 2.39, "refractive_index_at_589_nm": 1.56, "refractive_index_at_589_nm_by_polarisation": {"at 15° from c": 1.54, "along b": 1.57, "at 16° from a": 1.57}, "birefringence_at_long_wavelengths": 0.026, "birefringence_at_589_nm": 0.029, "abbe_number": 48, "onset_of_direct_absorption_at_1_per_μm_eV": 5.25, "onset_above_band_gap_eV": 0.23, "onset_of_direct_absorption_at_10_per_μm_eV": 5.59, "direct_absorption_at_589_nm_per_μm": 0, "efficiency_of_an_ideal_solar_cell_0.5_μm_thick_by_direct_absorption_percent": 0.0}, "structure": {"cell": {"a": 3.96, "b": 7.904, "c": 6.179, "beta": 90.94}, "sites": [["K", "2i", 0, 0.2382, 0], ["Tl", "1g", 0.5, 0, 0.5], ["La", "1h", 0.5, 0.5, 0.5], ["F", "2m", 0.0157, 0, 0.2977], ["F", "2n", 0.0019, 0.5, 0.7225], ["F", "4o", 0.4906, 0.237, 0.7098]], "relaxed_in": "r²SCAN", "starting_structure": "a calculated one from the Alexandria database"}, "ground_state": {"method": "r²SCAN", "program": "dft", "energy_above_hull_meV_per_atom": 47, "magnetic_order": "none"}, "notes_on_the_results": {"notes": ["Every transition is moved up by 1.27 eV, which makes the least direct gap 5.05 eV, as in HSE06. The band gap in HSE06 is 5.02 eV, and without phonons nothing is absorbed between the two.", "The transition across r²SCAN's least direct gap, at Γ, is forbidden or nearly so: its Kane energy 2|p|²/m is under 0.01 eV. The first transition at that point whose mean Kane energy is 1 eV or more lies 2.11 eV higher.", "Some polarisation reaches 1 per μm at 5.17 eV, and at 5.50 eV all of them do, a spread of 0.33 eV. The first polarisation lies at 15° from c and the last at 25° from a, 81° apart.", "Up to 12 eV, the mean ε₂, smoothed by 0.1 eV, has peaks of 1.5 at 5.9 eV, 1.3 at 7.6 eV and 1.5 at 11.1 eV."]}, "run_times": {"this_property": ["HSE06 single point with band energies (12 atoms, 45 k-points, bands at 8 k-points): 10 s on 16 vCPUs (Intel Xeon).", "r²SCAN single point with independent-particle optics (12 atoms, 84 k-points, 102 bands, k·p interpolation between the k-points): 74 s on 4 vCPUs (Intel Xeon).", "r²SCAN single point with independent-particle optics (12 atoms, 84 k-points, 1 k-point for the optics, 35 empty bands): 17 s on 4 vCPUs (Intel Xeon).", "Together these used 8.7 vCPU-minutes."]}}